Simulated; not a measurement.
{"formula": "Hf2Ta5Co6", "space_group": "R-3m", "property": "electric field gradients and quadrupole couplings", "method": {"name": "r²SCAN", "program": "dft", "known_error": "In our tests on 74 crystals, none a known magnet or with a U, 83 quadrupole couplings lay typically 10% from the measured ones, but small ones can be far off, and in four salts with nearly degenerate d orbitals Fe's Mössbauer splittings were mostly 1.6 to 3 times too large."}, "notes": ["The gradients are for atoms at rest. Vzz is the tensor's principal value of largest size. A coupling is the size of eQVzz/h, for the isotope's tabulated quadrupole moment Q (Stone, IAEA, INDC(NDS)-0833, 2021). A site's number counts its element's sites in the structure's order.", "Spin–orbit coupling is left out, which can move the gradients at and beside Hf and Ta. In our tests it moved some heavy elements' by next to nothing, and Bi's in Bi₂Se₃ by over half.", "The remaining notes are on the crystal's structure and ground state.", "r²SCAN puts the magnetic metals Cr, Fe and Co too low in energy beside many of their compounds, so one that has been made can seem unstable, most of all where that element is among its competing phases.", "r²SCAN can give a metal moments that are too large, or that the real one lacks, and can choose the wrong order."], "caution": "Some of these results are doubtful; see the notes after them.", "values": {"sites": {"Hf": {"Vzz_1e21_V_per_m2": -23.7, "asymmetry": 0.04, "isotope": "177Hf", "quadrupole_coupling_size_MHz": 1931, "highest_NQR_line_MHz": 414}, "Ta1": {"Vzz_1e21_V_per_m2": -4.59, "asymmetry": 0.05, "isotope": "181Ta", "quadrupole_coupling_size_MHz": 352, "highest_NQR_line_MHz": 75.4}, "Ta2": {"Vzz_1e21_V_per_m2": 1.53, "asymmetry": 0.71, "isotope": "181Ta", "quadrupole_coupling_size_MHz": 117, "highest_NQR_line_MHz": 23.8}, "Ta3": {"Vzz_1e21_V_per_m2": 18.7, "asymmetry": 0.1, "isotope": "181Ta", "quadrupole_coupling_size_MHz": 1435, "highest_NQR_line_MHz": 307}, "Co": {"Vzz_1e21_V_per_m2": 3.17, "asymmetry": 0.57, "isotope": "59Co", "quadrupole_coupling_size_MHz": 32.2, "highest_NQR_line_MHz": 6.67}}}, "structure": {"cell": {"a": 4.993, "c": 26.525}, "sites": [["Hf", "6c", 0, 0, 0.1659], ["Ta", "3a", 0, 0, 0], ["Ta", "6c", 0, 0, 0.3445], ["Ta", "6c", 0, 0, 0.4491], ["Co", "18h", 0.1617, 0.8383, 0.7432]], "relaxed_in": "r²SCAN", "starting_structure": "a calculated one, made by putting other elements into a structure from the Materials Project or the Crystallography Open Database and relaxing it with the learned potential PET-OMat"}, "ground_state": {"method": "r²SCAN", "program": "dft", "energy_above_hull_meV_per_atom": 107, "magnetic_order": "antiferromagnetic"}, "notes_on_the_results": {"notes": ["By Löwdin's projections, Co's d orbitals hold 7.79 electrons, and dxy + dx²−y² − (dxz + dyz)/2 − dz² is +0.09, with z along the axis of Vzz. These counts move charge from anions to cations, so they compare only between sites with like neighbours, and to about 0.03 electron. A positive imbalance makes Vzz more positive, but uneven p orbitals, which aren't counted, often outweigh it.", "At Hf, Ta1, Ta2 and Ta3, a coarser mesh of k-points may change the gradient by up to a quarter, or by 0.04 × 10²¹ V/m² where it is small.", "The gradients are those of the magnetic state, whose order, uneven filling of the orbitals or slight distortion can give a site a gradient or an asymmetry that the structure's symmetry forbids. Where it makes a site's atoms differ, the largest is given. Vzz runs from +2.02 to +3.17 at Co. An NQR line leaves out the hyperfine field of that order, which would split it.", "The remaining notes are on the crystal's structure and ground state.", "In its magnetic order, a distortion strains the crystal by up to 1.0% and shifts atoms by up to 0.04 Å, which is averaged out in the structure that is given."]}, "run_times": {"this_property": ["r²SCAN single point with electric field gradients, 2 runs (26 atoms, spin-polarised): 2.2 min (140 k-points) and 4.5 min (270 k-points) on 16 vCPUs (Intel Xeon).", "r²SCAN single point (26 atoms, 250 k-points, spin-polarised): 5.0 min on 16 vCPUs (Intel Xeon).", "Together these used 3.1 vCPU-hours."]}}